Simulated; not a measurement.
{"material": "amorphous Ta₀.₈Mg₀.₂O₁.₆N₀.₄ on GaN", "family": "amorphous insulators on GaN and silicon carbide", "design": {"channel": "GaN", "host": "Ta", "guest": "Mg", "share": 0.2, "nitrogen": 0.2}, "what": "one cell of amorphous Ta₀.₈Mg₀.₂O₁.₆N₀.₄", "formula": "Mg7Ta28N14O56", "method": "Quenched from the melt with the learned potential PET-MAD, which also gave the vibrations, and relaxed with its cell in r²SCAN (our DFT code). The gap with vibrations is from one snapshot, so its difference from the gap at rest is noisy. A gap is at Γ. It passes over one filled level for every 20 anions, and up to as many empty ones that are spread over fewer than ten atoms. The optical permittivity is from r²SCAN in VASP.", "check_against_measurements": {"summary": "Barriers for holes were compared with 18 photoemission values from three groups, mostly of simple oxides on GaN. A change of insulator within one group's values was 0.63 eV off, against 1.03 eV for predicting no change, but among the metal oxides alone it was hardly better than predicting no change. Barriers for electrons failed the same check (1.6 eV off, no better than no change), and oxynitrides, the interface's own dipole and the other properties are unchecked.", "properties": {"barrier for holes": {"bar": "missed, with an error in a change of 0.63 eV, where 0.5 was allowed and predicting no change gives 1.03", "least_change_taken_as_resolved": "0.65 eV"}}, "failed": {"barrier for electrons": "an error in a change of 1.63 eV, against a bar of 0.50 and 1.60 for predicting no change"}}, "known_limit": "Against 12 measured cases on GaN and SiC, ten of this method's conduction edges were within about 0.8 eV, as often high as low. MgO's was about 3 eV too low, and that of an oxide of Al and Ti 1.5 eV too high. So a change in the barrier for electrons between insulators was no better than predicting none.", "caveats": ["By our own rule, a cell is partly crystallised if its cations' strongest Bragg peak is over half a perfect crystal's. Glassy ones have 0.15 to 0.4 of it, and some lie between.", "The hybrid's gaps of these glasses can miss those of real films by about 2 eV either way. Silica's is 9.9 eV against a measured 8.9 (Afanas'ev and Stesmans, 2000), and MgO's barriers on GaN are 2.3 eV for holes and 0.1 for electrons, against a measured 1.2 and 2.8 (Supardan and colleagues, 2019)."], "quench_ps": 13.8, "partly_crystallised": false, "density_g_cm3": 7.053, "optical_permittivity_zz": 4.215, "gap_ev": {"r2scan": 3.236, "hse06": 4.072, "dielectric_dependent_pbe0": 4.725, "dielectric_dependent_pbe0_with_vibrations": 4.614}, "cations": {"Mg": {"anions_around": 5.0, "median_bond_angstrom": 2.053}, "Ta": {"anions_around": 5.571, "median_bond_angstrom": 1.978}}, "largest_force_left_ev_angstrom": 0.06, "structure_from_learned_potential": {"lattice_angstrom": [[11.416, 0.0, 0.0], [0.0, 11.416, 0.0], [0.0, 0.0, 11.416]], "sites_fractional": [["Ta", 0.6153, 0.5029, 0.3672], ["N", 0.2089, 0.9726, 0.9788], ["Ta", 0.2988, 0.504, 0.384], ["Ta", 0.1373, 0.3227, 0.8173], ["Mg", 0.209, 0.5799, 0.8461], ["O", 0.4554, 0.4499, 0.3701], ["O", 0.1623, 0.7643, 0.1399], ["Ta", 0.4509, 0.9933, 0.6528], ["Ta", 0.0066, 0.1452, 0.4023], ["O", 0.871, 0.5388, 0.6904], ["Ta", 0.9155, 0.6199, 0.8388], ["O", 0.8244, 0.6895, 0.3745], ["N", 0.4158, 0.7899, 0.1135], ["O", 0.5087, 0.3878, 0.804], ["O", 0.9748, 0.2269, 0.8086], ["O", 0.267, 0.6274, 0.6845], ["O", 0.5605, 0.63, 0.4645], ["Ta", 0.3009, 0.2387, 0.5667], ["N", 0.6146, 0.9425, 0.6143], ["N", 0.356, 0.9046, 0.7596], ["O", 0.7374, 0.3604, 0.7437], ["Ta", 0.9008, 0.364, 0.7341], ["O", 0.6318, 0.5814, 0.229], ["Mg", 0.0391, 0.083, 0.8946], ["Mg", 0.6813, 0.2934, 0.1427], ["O", 0.4501, 0.9934, 0.9902], ["Ta", 0.6899, 0.8376, 0.7444], ["O", 0.1857, 0.4049, 0.312], ["O", 0.9016, 0.3084, 0.5799], ["O", 0.2676, 0.3994, 0.514], ["O", 0.1707, 0.8354, 0.5815], ["N", 0.6032, 0.6827, 0.9776], ["O", 0.9561, 0.8109, 0.2246], ["O", 0.2375, 0.2217, 0.7114], ["Mg", 0.1816, 0.9536, 0.1804], ["N", 0.9656, 0.7556, 0.5846], ["O", 0.0049, 0.4437, 0.8611], ["Ta", 0.7824, 0.3086, 0.448], ["Mg", 0.0697, 0.3818, 0.4941], ["O", 0.1432, 0.2153, 0.4719], ["O", 0.5819, 0.4228, 0.0429], ["O", 0.2489, 0.9048, 0.3272], ["Ta", 0.2173, 0.8784, 0.8498], ["Ta", 0.5512, 0.8328, 0.0267], ["O", 0.4552, 0.2851, 0.5944], ["Ta", 0.4363, 0.4008, 0.9573], ["O", 0.7896, 0.4352, 0.1434], ["N", 0.4241, 0.8329, 0.5287], ["Ta", 0.8689, 0.6196, 0.5209], ["O", 0.2662, 0.4146, 0.8573], ["O", 0.0258, 0.01, 0.5078], ["O", 0.3907, 0.5613, 0.9857], ["O", 0.8069, 0.9685, 0.2485], ["Ta", 0.1246, 0.6613, 0.5927], ["Ta", 0.3101, 0.1144, 0.0109], ["O", 0.6727, 0.174, 0.8234], ["O", 0.6336, 0.9291, 0.8799], ["N", 0.3382, 0.0639, 0.5344], ["O", 0.3136, 0.3622, 0.0825], ["O", 0.6767, 0.2263, 0.5667], ["Ta", 0.988, 0.9101, 0.6318], ["O", 0.488, 0.1247, 0.7425], ["O", 0.0683, 0.6479, 0.7589], ["O", 0.8472, 0.224, 0.1534], ["Ta", 0.5711, 0.1066, 0.9402], ["Ta", 0.5913, 0.273, 0.7124], ["N", 0.0398, 0.0764, 0.2562], ["O", 0.063, 0.3253, 0.1074], ["O", 0.7346, 0.7405, 0.5889], ["O", 0.6492, 0.1379, 0.0734], ["O", 0.0716, 0.9403, 0.7782], ["Ta", 0.283, 0.9082, 0.4792], ["N", 0.0141, 0.5333, 0.2064], ["Ta", 0.0129, 0.6844, 0.1312], ["Mg", 0.397, 0.7301, 0.6882], ["O", 0.084, 0.3805, 0.6708], ["Ta", 0.1821, 0.4378, 0.1421], ["N", 0.9395, 0.3156, 0.3583], ["Ta", 0.3054, 0.6782, 0.081], ["O", 0.2445, 0.6393, 0.4561], ["O", 0.6563, 0.8433, 0.3671], ["O", 0.986, 0.6987, 0.97], ["Ta", 0.7859, 0.7997, 0.2499], ["O", 0.1611, 0.5579, 0.0298], ["O", 0.2519, 0.7325, 0.9166], ["Ta", 0.9001, 0.0694, 0.16], ["O", 0.837, 0.9591, 0.6731], ["O", 0.2846, 0.1061, 0.1634], ["O", 0.824, 0.7544, 0.8054], ["N", 0.4451, 0.2199, 0.9617], ["O", 0.1749, 0.1952, 0.9312], ["O", 0.941, 0.0207, 0.0142], ["N", 0.754, 0.4761, 0.4743], ["Mg", 0.7428, 0.0621, 0.5663], ["O", 0.2979, 0.5698, 0.2182], ["O", 0.5616, 0.7417, 0.7286], ["Ta", 0.9336, 0.3834, 0.1997], ["O", 0.661, 0.8519, 0.14], ["O", 0.664, 0.3308, 0.3236], ["N", 0.0228, 0.5543, 0.5043], ["Ta", 0.5953, 0.7894, 0.5035], ["O", 0.8006, 0.54, 0.931], ["O", 0.8137, 0.6786, 0.1288], ["Ta", 0.6923, 0.5703, 0.0555], ["O", 0.838, 0.1296, 0.4385]]}, "structure_after_r2scan": {"lattice_angstrom": [[11.316, 0.326, -0.01], [0.326, 11.364, 0.046], [-0.01, 0.046, 11.598]], "sites_fractional": [["Ta", 0.6139, 0.5099, 0.3655], ["N", 0.2169, 0.982, 0.9754], ["Ta", 0.2956, 0.5022, 0.3867], ["Ta", 0.1344, 0.3262, 0.819], ["Mg", 0.2261, 0.5841, 0.8473], ["O", 0.4568, 0.4542, 0.3796], ["O", 0.1546, 0.7681, 0.1406], ["Ta", 0.4484, 0.9913, 0.658], ["Ta", 0.0113, 0.1405, 0.4029], ["O", 0.8699, 0.5383, 0.6874], ["Ta", 0.9196, 0.6124, 0.8382], ["O", 0.8274, 0.6943, 0.3727], ["N", 0.4047, 0.7935, 0.1147], ["O", 0.5042, 0.389, 0.8023], ["O", 0.9743, 0.2283, 0.8074], ["O", 0.2784, 0.6253, 0.6879], ["O", 0.5622, 0.6395, 0.4609], ["Ta", 0.2947, 0.2364, 0.5724], ["N", 0.6143, 0.9458, 0.6101], ["N", 0.3624, 0.9004, 0.7653], ["O", 0.7301, 0.3595, 0.7362], ["Ta", 0.8945, 0.3631, 0.7279], ["O", 0.6275, 0.5813, 0.2252], ["Mg", 0.0399, 0.0877, 0.9007], ["Mg", 0.6866, 0.2927, 0.1381], ["O", 0.4536, 0.9989, 0.9923], ["Ta", 0.6916, 0.8389, 0.7407], ["O", 0.1933, 0.3987, 0.3089], ["O", 0.9015, 0.3039, 0.5787], ["O", 0.2588, 0.3991, 0.5133], ["O", 0.1766, 0.8297, 0.5972], ["N", 0.5933, 0.6838, 0.977], ["O", 0.9475, 0.8128, 0.213], ["O", 0.2374, 0.2194, 0.7177], ["Mg", 0.194, 0.9507, 0.1833], ["N", 0.9712, 0.7551, 0.5843], ["O", 0.9974, 0.4417, 0.8639], ["Ta", 0.7824, 0.3101, 0.4469], ["Mg", 0.0648, 0.3783, 0.4982], ["O", 0.1436, 0.2132, 0.4752], ["O", 0.5826, 0.4227, 0.0383], ["O", 0.2522, 0.9051, 0.3361], ["Ta", 0.2206, 0.8836, 0.8519], ["Ta", 0.539, 0.8348, 0.0281], ["O", 0.4499, 0.2856, 0.5943], ["Ta", 0.4374, 0.398, 0.9548], ["O", 0.7923, 0.431, 0.1354], ["N", 0.4241, 0.8371, 0.534], ["Ta", 0.8718, 0.6229, 0.5186], ["O", 0.2625, 0.4136, 0.8587], ["O", 0.0434, 0.0053, 0.5113], ["O", 0.379, 0.56, 0.9831], ["O", 0.7949, 0.9716, 0.2465], ["Ta", 0.1299, 0.6553, 0.5971], ["Ta", 0.3109, 0.1224, 0.0148], ["O", 0.6724, 0.1673, 0.8136], ["O", 0.6331, 0.9277, 0.8755], ["N", 0.3315, 0.063, 0.5433], ["O", 0.3162, 0.3567, 0.0806], ["O", 0.6756, 0.2295, 0.5624], ["Ta", 0.9947, 0.9097, 0.6336], ["O", 0.4839, 0.1258, 0.7403], ["O", 0.0732, 0.6337, 0.7598], ["O", 0.8529, 0.2188, 0.1616], ["Ta", 0.5792, 0.1034, 0.9343], ["Ta", 0.5856, 0.2721, 0.7065], ["N", 0.0425, 0.0654, 0.2612], ["O", 0.069, 0.3216, 0.1148], ["O", 0.7388, 0.7434, 0.5829], ["O", 0.6633, 0.1394, 0.0602], ["O", 0.0704, 0.9453, 0.7807], ["Ta", 0.2759, 0.91, 0.4877], ["N", 0.0082, 0.53, 0.2079], ["Ta", 0.008, 0.6796, 0.1251], ["Mg", 0.4044, 0.7287, 0.6846], ["O", 0.0779, 0.3816, 0.6725], ["Ta", 0.1835, 0.4348, 0.1462], ["N", 0.9414, 0.3124, 0.3601], ["Ta", 0.299, 0.6792, 0.0864], ["O", 0.2461, 0.6416, 0.4587], ["O", 0.6485, 0.852, 0.3624], ["O", 0.9773, 0.6966, 0.9669], ["Ta", 0.7793, 0.8024, 0.2457], ["O", 0.1528, 0.5644, 0.0411], ["O", 0.243, 0.7362, 0.9231], ["Ta", 0.9024, 0.0603, 0.1646], ["O", 0.8396, 0.9616, 0.6666], ["O", 0.2869, 0.1047, 0.1646], ["O", 0.8294, 0.7537, 0.7969], ["N", 0.4474, 0.2199, 0.9583], ["O", 0.1709, 0.203, 0.9369], ["O", 0.9488, 0.0187, 0.0201], ["N", 0.7579, 0.4806, 0.4689], ["Mg", 0.7406, 0.0623, 0.5597], ["O", 0.2958, 0.5676, 0.2204], ["O", 0.57, 0.7419, 0.7271], ["Ta", 0.9358, 0.3795, 0.2031], ["O", 0.6516, 0.8533, 0.1372], ["O", 0.6681, 0.3361, 0.3216], ["N", 0.0292, 0.5547, 0.5046], ["Ta", 0.5973, 0.7972, 0.4991], ["O", 0.7953, 0.544, 0.9259], ["O", 0.8102, 0.6758, 0.1273], ["Ta", 0.6913, 0.5698, 0.0526], ["O", 0.8442, 0.127, 0.4387]]}, "run_times": ["r²SCAN and HSE06 on the channel's crystal in our DFT code (4 atoms): 11 s on 16 vCPUs (Intel Xeon).", "melt, quench and vibrations of the glass with PET-MAD, 6 runs (105 atoms): 1,422 to 2,024 s each on 4 vCPUs (AMD EPYC).", "r²SCAN relaxation of the glass in our DFT code, 6 runs (105 atoms): 217 to 990 s each on 16 vCPUs (Intel Xeon).", "levels of the glass in our DFT code, once with HSE06 and twice with dielectric-dependent PBE0, 6 runs (105 atoms): 327 to 1,261 s each on 16 vCPUs (Intel Xeon).", "melt and quench of the insulator on the channel with PET-MAD, 10 runs (281 atoms): 540 to 1,543 s each on 16 vCPUs (AMD EPYC, Intel Xeon).", "r²SCAN relaxation of the stack in our DFT code, 10 runs (371 atoms): 435 to 1,227 s each on 16 vCPUs (Intel Xeon)."]}